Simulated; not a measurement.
{"formula": "AlTeI", "space_group": "C2/m", "property": "spin–orbit splittings at the band edges", "method": {"name": "r²SCAN with spin–orbit coupling", "program": "dft", "known_error": "In our tests on 11 semiconductors with no atom heavier than tellurium, r²SCAN's split-off energies were typically 5% under the measured ones (in Carrier and Wei, arXiv:cond-mat/0403409), while its gaps are usually too narrow, and its spin splittings have had only one test against measurement (Sakano et al., arXiv:1205.3005)."}, "notes": ["The bands, and so the gap, were made self-consistent with spin–orbit coupling, with no atom moved.", "The crystal has an inversion, which with time reversal keeps every level twofold, so no band's spins are split.", "Coordinates of k are in the reciprocal axes of the conventional cell.", "The remaining notes are on the crystal's structure and ground state.", "The gap in r²SCAN+rVV10 is typically 20 to 30% too narrow, by our tests.", "With spin–orbit coupling a gap in r²SCAN+rVV10 is usually too narrow, so it needn't be nearer the real one than the gap without."], "caution": "The crystal's structure or ground state is in some doubt; see the notes after the results.", "values": {"r²SCAN_gap_without_the_coupling_eV": 2.05, "r²SCAN_gap_with_the_coupling_eV": 1.79, "valence_top_at": "Γ", "conduction_bottom_at": "zone-boundary point k = (1, 0, 0)", "valence_spin_splitting_meV": 0, "valence_spin_splitting_coefficient_α_eV_Å": 0, "conduction_spin_splitting_meV": 0, "conduction_spin_splitting_coefficient_α_eV_Å": 0}, "structure": {"cell": {"a": 15.745, "b": 4.131, "c": 7.413, "beta": 116.35}, "sites": [["Al", "4i", 0.1798, 0, 0.0552], ["Te", "4i", 0.3686, 0, 0.1987], ["I", "4i", 0.1162, 0, 0.3092]], "relaxed_in": "r²SCAN+rVV10", "starting_structure": "a calculated one from the Open Quantum Materials Database"}, "ground_state": {"method": "r²SCAN+rVV10", "program": "dft", "energy_above_hull_meV_per_atom": 0, "magnetic_order": "none"}, "notes_on_the_results": {"notes": ["Without the coupling, neither edge is a threefold level that lies clear of the other bands, so no split-off energy is given.", "The remaining notes are on the crystal's structure and ground state.", "The crystal's relaxation moved far from the starting structure."]}, "run_times": {"this_property": ["r²SCAN single point, 2 runs (6 atoms): 5 s (48 k-points) and 8 s (200 k-points) on 4 vCPUs (AMD EPYC).", "r²SCAN single point with band energies, 2 runs (6 atoms, 48 k-points): 5 s (bands at 10 k-points) and 18 s (bands at 91 k-points) on 4 vCPUs.", "r²SCAN+SOC single point with band energies (6 atoms, 48 k-points, with a search for the band edges over many further k-points): 8 s on 16 vCPUs (AMD EPYC).", "Together these used 4.5 vCPU-minutes."]}}